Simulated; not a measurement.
{"formula": "TiAl3", "space_group": "I4/mmm", "property": "electric field gradients and quadrupole couplings", "method": {"name": "r²SCAN", "program": "dft", "known_error": "In our tests on 74 crystals, 83 quadrupole couplings of various elements lay typically 10% from the measured ones, and within 25% four times in five, though small ones can be far off."}, "notes": ["The gradients are for atoms at rest. Vzz is the tensor's principal value of largest size. A coupling is the size of eQVzz/h, for the isotope's tabulated quadrupole moment Q (Stone, IAEA, INDC(NDS)-0833, 2021). A site's number counts its element's sites in the structure's order."], "caution": "Some of these results are doubtful; see the notes after them.", "structure": {"cell": {"a": 3.824, "c": 8.561}, "sites": [["Ti", "2a", 0, 0, 0], ["Al", "2b", 0, 0, 0.5], ["Al", "4d", 0, 0.5, 0.25]], "relaxed_in": "r²SCAN", "starting_structure": "a calculated one from the Materials Project"}, "values": {"sites": {"Ti": {"Vzz_1e21_V_per_m2": -2.47, "asymmetry": 0.0, "isotope": "49Ti", "quadrupole_coupling_size_MHz": 14.7, "highest_NQR_line_MHz": 3.16}, "Al1": {"Vzz_1e21_V_per_m2": 3.23, "asymmetry": 0.0, "Vzz_axis": "along c", "isotope": "27Al", "quadrupole_coupling_size_MHz": 11.4, "highest_NQR_line_MHz": 3.43}, "Al2": {"Vzz_1e21_V_per_m2": -1.03, "asymmetry": 0.0, "Vzz_axis": "along c", "isotope": "27Al", "quadrupole_coupling_size_MHz": 3.66, "highest_NQR_line_MHz": 1.1}}}, "measured": ["The measured quadrupole coupling of its Ti atoms is 14.39 MHz, for ⁴⁹Ti, at room temperature, by nuclear magnetic resonance (Bastow, Zeitschrift für Naturforschung A, 2000)."], "ground_state": {"method": "r²SCAN", "program": "dft", "energy_above_hull_meV_per_atom": 10, "magnetic_order": "none"}, "notes_on_the_results": {"notes": ["By Löwdin's projections, Al1's p orbital along the axis of Vzz holds 0.57 electrons, and the two across it 0.78 each on average; Al2's p orbital along the axis of Vzz holds 0.85 electrons, and the two across it 0.73 each on average. These counts move charge from anions to cations, so they compare only between sites with like neighbours, and to about 0.03 electron. They can explain a change of tens of percent in a gradient, but no smaller one.", "At Ti, a coarser mesh of k-points may change the gradient by up to a quarter, or by 0.04 × 10²¹ V/m² where it is small.", "The remaining notes are on the crystal's structure and ground state.", "The crystal lies 10 meV per atom above another structure of this formula, in space group I4/mmm too but with its atoms arranged differently."]}, "run_times": {"this_property": ["r²SCAN single point with electric field gradients (4 atoms, 16,200 k-points): 6 s on 16 vCPUs (AMD EPYC).", "r²SCAN single point with electric field gradients (4 atoms, 6,615 k-points): 5 s on 4 vCPUs (AMD EPYC).", "r²SCAN single point (4 atoms, 3,456 k-points): 12 s on 4 vCPUs (AMD EPYC).", "Together these used 2.7 vCPU-minutes."]}}